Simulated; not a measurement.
{"formula": "VCr2B6", "space_group": "P6/mmm", "property": "magnetic ground state among collinear orders", "method": {"name": "r²SCAN", "program": "dft", "known_error": "On metals of V to Ni other than oxides and halides in our tests, it told rightly whether a magnet has a net moment or is an antiferromagnet in 82 of 96, made strong magnets' net moments 14% too large on average, and gave moments to 13 of 22 that have no magnetic order. Its competing phases and elements may have used any of our builds. Put on one zero, their energies agreed within 0.13 meV per atom in nine of ten, but about one magnetic run in fifty ended in another state."}, "notes": ["The moments are spins alone, and a site's is that within a sphere whose radius is about 0.4 of its atom's shortest bond.", "Plain r²SCAN's moments in the antiferromagnetic metals that we tested were about right where the measured ones are large, but 1 to 2 μB too high where those are about 2 μB or less. Plain r²SCAN also gives moments, small or large, to many metals that have no magnetic order."], "caution": "Some of these results are doubtful; see the notes after them.", "values": {"magnetic_order": "antiferromagnetic", "kind_of_order_is_decided_in_this_method": true, "net_moment_μB_per_formula_unit": 0.0, "site_moments_μB": {"Cr": [1.97, -1.97]}, "list_of_orders": [{"order": "the ground state's order (spins opposed in all of the Cr–Cr pairs at 2.97 Å and none at 3.06 Å)", "energy_meV_per_magnetic_atom": -79}, {"order": "spins opposed in 2/3 of the Cr–Cr pairs at 2.97 Å and none at 3.06 Å", "energy_meV_per_magnetic_atom": -53}, {"order": "parallel spins", "energy_meV_per_magnetic_atom": 0}, {"order": "spins opposed in 1/3 of the Cr–Cr pairs at 2.97 Å and none at 3.06 Å", "energy_meV_per_magnetic_atom": 0.0}]}, "structure": {"cell": {"a": 5.143, "c": 3.066}, "sites": [["V", "1a", 0, 0, 0], ["Cr", "2c", "1/3", "2/3", 0], ["B", "6k", 0.3339, 0, 0.5]], "relaxed_in": "r²SCAN", "starting_structure": "a calculated one from the Alexandria database"}, "ground_state": {"method": "r²SCAN", "program": "dft", "energy_above_hull_meV_per_atom": 0}, "notes_on_the_results": {"notes": ["By their coarse meshes of k-points, the list's energies can be several meV off.", "Spins are opposed in all of the Cr–Cr pairs at 2.97 Å and in none at 3.07 Å. The spins form alternating (100) layers, 1.5 to 3.0 Å apart.", "This is the lowest state found from 14 collinear starts. The list's distances and energies, per Cr, are from rougher runs with fewer k-points, on the structure relaxed from parallel spins. With the two compared states relaxed and with the full k-points, this state lies 79 meV per Cr below parallel spins. The list leaves out further states, from +15.4 up."]}}